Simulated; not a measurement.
{"formula": "Y2Ru2Ge2C", "space_group": "C2/m", "property": "relaxed structure and formation energy", "method": {"name": "r²SCAN", "program": "dft", "known_error": "On alloys and other crystals with few anions or none in our tests, it missed measured formation enthalpies by 0.05 eV per atom and volumes by 1.5% on average. Its competing phases and elements may have used any of our builds. Put on one zero, their energies agreed within 0.13 meV per atom in nine of ten, but about one magnetic run in fifty ended in another state."}, "notes": ["A learned potential took the relaxation's first steps, and DFT finished it. No distortion of lower symmetry was looked for, except any that an order of spins or orbitals brings, so the crystal may be unstable against one.", "The hull is built from a list of measured and predicted phases of these elements, in the same method. Most of those were relaxed by a learned potential and then loosely by DFT, which in a few left the potential's cell as it was.", "In our tests the cohesive energies of 22 transition metals missed by 0.4 eV per atom on average, and a compound carries its elements' errors in proportion.", "The states at the Fermi level are averaged over about 0.1 eV.", "Our list of phases has no other structure of this formula, so none was compared."], "structure": {"cell": {"a": 10.987, "b": 4.085, "c": 6.907, "beta": 127.93}, "sites": [["Y", "4i", 0.4389, 0, 0.7067], ["Ru", "4i", 0.1994, 0, 0.0944], ["Ge", "4i", 0.1568, 0, 0.6956], ["C", "2a", 0, 0, 0]], "relaxed_in": "r²SCAN", "before_relaxation": {"source": "a calculated one from the Alexandria database", "space_group": "C2/m", "cell": {"a": 11.044, "b": 4.107, "c": 6.929, "beta": 127.71}, "sites": [["Y", "4i", 0.4391, 0, 0.7073], ["Ru", "4i", 0.1999, 0, 0.095], ["Ge", "4i", 0.1558, 0, 0.6929], ["C", "2a", 0, 0, 0]]}}, "values": {"formation_energy_eV_per_atom": -0.757, "energy_above_hull_meV_per_atom": 0, "cohesive_energy_eV_per_atom": 5.93, "band_gap_eV": 0.0, "states_at_fermi_level_per_eV_per_atom": 0.5, "unenhanced_sommerfeld_coefficient_mJ_per_K2_per_mol_of_atoms": 1.18, "density_g_per_cm3": 7.3, "volume_Å3_per_atom": 17.47, "magnetic_order": "none", "dimensions_of_bonding": 3, "is_polar": false, "nearest_neighbours_Å": {"Ru–C": 1.86, "Ru–Ge": 2.44, "Y–C": 2.66}, "neighbours": {"Y": "2 C at 2.66 Å (101° apart), 5 Ge (1 at 3.05, 2 at 3.07 and 2 at 3.18 Å), 6 Ru (2 at 3.18, 3 at 3.31 and 1 at 3.34 Å) and 1 Y at 3.40 Å [1 more Ge at 3.77 Å]", "Ru": "1 C at 1.86 Å, 3 Ge (2 at 2.44 and 1 at 2.49 Å), 2 Ru at 2.98 Å and 6 Y (2 at 3.18, 3 at 3.31 and 1 at 3.34 Å)", "Ge": "3 Ru (2 at 2.44 and 1 at 2.49 Å), 1 Ge at 2.78 Å and 5 Y (1 at 3.05, 2 at 3.07 and 2 at 3.18 Å) [1 more Y at 3.77 Å]", "C": "2 Ru at 1.86 Å (180° apart) and 4 Y at 2.66 Å [CRu₂Y₄ octahedron, uneven bonds, angles 79 to 101°]"}, "lowest_mixture_of_other_formulas": [{"formula": "YRuGe", "space_group": "I4/mmm", "share_of_atoms": 0.857, "formation_energy_eV_per_atom": -0.809, "structure_is_from": "OQMD"}, {"formula": "C", "share_of_atoms": 0.143}], "energy_above_that_mixture_meV_per_atom": -64}, "notes_on_the_results": {"notes": ["The formation energy is relative to hcp Y (ferromagnetic in r²SCAN, unlike the real metal; the moments lower that metal by about 40 meV per Y atom), hcp Ru, diamond Ge and graphite.", "The relaxed crystal is itself among the listed phases, one from Alexandria.", "No lower state came from starting with parallel or opposed spins."]}, "run_times": {"relaxation_and_ground_state": ["The learned potential PET-MAD, first guess at the structure, which DFT may not use (7 atoms): 11 s on 4 vCPUs (AMD EPYC).", "r²SCAN single point, 9 runs (7 atoms): from 9 s (300 k-points, light settings) to 27 s (720 k-points) on 4 vCPUs (AMD EPYC), summing to 2.5 min.", "r²SCAN single point, 4 runs (14 atoms, spin-polarised, light settings): from 10 s (144 k-points) to 13 s (150 k-points) on 16 vCPUs (AMD EPYC), summing to 46 s.", "r²SCAN relaxation (7 atoms, 360 k-points, 6 steps): 13 s on 16 vCPUs (AMD EPYC).", "r²SCAN single point with band energies (7 atoms, 360 k-points, bands at 505 k-points): 11 s on 16 vCPUs (AMD EPYC).", "Together these used 29 vCPU-minutes."]}}